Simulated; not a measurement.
{"formula": "K3SbO3", "space_group": "P2_13", "property": "large polarons", "method": {"name": "r²SCAN, by Fröhlich's model and Feynman's solution of it, from the band masses, the Born charges and the vibrations at Γ", "program": "dft", "known_error": "In our tests on six simple semiconductors and halides, the electrons' coupling lay within 20% of the value that follows from measurements in five (listed by Devreese, arXiv:cond-mat/0004497) and was half of it in CuCl (whose measured phonon we took from memory), and holes, edges of d or f bands and compounds of Pb, Bi or Po weren't tested."}, "notes": ["Spin–orbit coupling is left out. Where an edge is made of the levels of Sb, other than s levels, it can change that carrier's mass severalfold, and the other values change with the mass.", "Masses are in electron masses, at the polar phonons' energy from each band edge, and α is the Fröhlich coupling. The model leaves out short-range forces, which can trap a carrier whatever its α.", "Here k is in the reciprocal vectors of the cell that is given.", "The remaining notes are on the crystal's structure and ground state.", "The gap in r²SCAN is typically 20 to 30% too narrow, by our tests."], "caution": "Some of these results are doubtful; see the notes after them.", "values": {"electron_frohlich_coupling": 6.3, "electron_polaron_binding_meV": null, "electron_polaron_mass_m_e": null, "hole_frohlich_coupling": 19.2, "hole_polaron_binding_meV": null, "hole_polaron_mass_m_e": null, "mean_longitudinal_polar_phonon_meV": 36}, "structure": {"cell": {"a": 8.36}, "sites": [["K", "4a", 0.0238, 0.0238, 0.0238], ["K", "4a", 0.284, 0.284, 0.284], ["K", "4a", 0.7893, 0.7893, 0.7893], ["Sb", "4a", 0.5141, 0.5141, 0.5141], ["O", "12b", 0.0054, 0.2138, 0.4416]], "relaxed_in": "r²SCAN", "starting_structure": "a measured one from the Crystallography Open Database"}, "ground_state": {"method": "r²SCAN", "program": "dft", "energy_above_hull_meV_per_atom": 0, "magnetic_order": "none"}, "notes_on_the_results": {"notes": ["ε∞ is 2.89 and ε₀ is 7.02, and 1/ε∞ − 1/ε₀, as a mean over directions, is 0.204. The longitudinal polar modes that screen most lie between 20 and 85 meV. One mean stands for them only roughly.", "Electrons, at a point near k = (0.47, 0.47, 0.4): the conductivity mass is 2.3, and α uses ⟨√m⟩² = 2.3, over 2 bands. Summed over the polar modes, α is 6.30, and with a mean phonon of 36 meV the length √(ħ/2mω) is 6.8 Å. The polaron is bound by 255 meV, and its mass is 20. The bands' mixing, which is left out, would make the polaron heavier. The polaron's binding and mass count as no value, since so strongly coupled a carrier may well trap itself and hop, which a large polaron's model doesn't describe.", "Holes, at a point near k = (0.4, 0.4, 0.33): the conductivity mass is 16, and α uses ⟨√m⟩² = 22, over 4 bands. Summed over the polar modes, α is 19.23, and with a mean phonon of 36 meV the length √(ħ/2mω) is 2.2 Å. The polaron is bound by 1510 meV, and its mass is 57000. The bands' mixing, which is left out, would make the polaron heavier. By direction and band, the masses run from about 3.5 to 75 or more, so one mass stands for them only roughly. The polaron's binding and mass count as no value, since so strongly coupled a carrier may well trap itself and hop, which a large polaron's model doesn't describe.", "The remaining notes are on the crystal's structure and ground state.", "An estimate puts this formula's other structure higher. It rests on a stored DFT result in the DFT code's r²SCAN+rVV10, shifted by a fit to the scale of the DFT code's r²SCAN. Only the shift depends on a structure that a learned potential relaxed."]}, "run_times": {"this_property": ["r²SCAN DFPT Γ-point phonons, permittivity and Born charges with their ground state (28 atoms, 3×3×3 k-mesh, further k-points of its own for the field's response): 77 s on 16 vCPUs (AMD EPYC).", "r²SCAN single point with band energies, 2 runs (28 atoms, 3×3×3 k-mesh, bands at 393 k-points): 2.1 to 2.6 min each on 16 vCPUs.", "r²SCAN single point with band energies, 2 runs (28 atoms, 3×3×3 k-mesh, bands at 1 k-point): 15 to 17 s each on 4 vCPUs (AMD EPYC).", "Together these used 99 vCPU-minutes."]}}